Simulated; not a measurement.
{"formula": "Ni3Co2Te8", "space_group": "C2/m", "property": "band gap", "method": {"name": "HSE06, without phonons or spin–orbit coupling", "program": "dft", "known_error": "In our tests HSE06 left no gap in two magnets that are measured to have one of about 1 eV or more."}, "notes": ["The calculation keeps the crystal's symmetry, so it could miss a gap that needs orbitals or charges to order, or atoms to pair."], "caution": "Some of these results are doubtful; see the notes after them.", "values": {"band_gap_eV": 0.0, "sizes_of_the_largest_moments_within_atomic_spheres_μB": {"Ni": 0.93, "Co": 0.9, "Te": 0.13}}, "structure": {"cell": {"a": 13.03, "b": 7.567, "c": 6.563, "beta": 111.34}, "sites": [["Ni", "2a", 0, 0, 0], ["Ni", "4h", 0, 0.2499, 0.5], ["Co", "4i", 0.2537, 0, 0.5177], ["Te", "4i", 0.1192, 0, 0.7265], ["Te", "4i", 0.3746, 0, 0.2839], ["Te", "8j", 0.127, 0.2353, 0.2798]], "relaxed_in": "r²SCAN", "starting_structure": "a calculated one from the Alexandria database"}, "ground_state": {"method": "r²SCAN", "program": "dft", "energy_above_hull_meV_per_atom": 98, "band_gap_eV": 0.0, "band_gap_with_spin_orbit_eV": 0.0, "magnetic_order": "antiferromagnetic", "kind_of_order_is_decided_in_this_method": false}, "notes_on_the_results": {"notes": ["HSE06's run for the gap ends with other moments than the ground state's: the moment on one Ni goes from 0.00 to 0.38 μB.", "The remaining notes are on the crystal's structure and ground state.", "The magnetic order is undecided, since the lowest states are too close to rank with confidence. DFT often gives a metal weak moments that the real one lacks, so this one's may not be real."]}, "run_times": {"this_property": ["HSE06 single point with band energies, 2 runs (26 atoms, 18 k-points, bands at 13 k-points, spin-polarised): 2.3 to 6.7 min each on 32 vCPUs.", "PBEsol+U single point, 6 runs (26 atoms, 9 k-points, spin-polarised): 25 s to 1.8 min each on 4 vCPUs (Intel Xeon), summing to 5.4 min.", "PBEsol+U search for the lowest filling of the orbitals (26 atoms, 9 k-points, spin-polarised, light settings): 13 min on 4 vCPUs (Intel Xeon).", "Together these used 6.0 vCPU-hours."]}}